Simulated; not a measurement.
{"formula": "Zr2Cu2Ga", "space_group": "P4/mbm", "property": "orbital make-up of the electronic states", "method": {"name": "r²SCAN, with Löwdin's projections of the states", "program": "our DFT code", "known_error": "In our tests on 61 crystals, our DFT code and VASP agreed within 0.05 eV on a centre and 1 point on a share nine times in ten, but another choice of orbitals often changes a share by 10 to 60% of itself, and typically moves a centre by 0.1 eV, or by 0.3 for an early metal's d and 0.7 for a metal's p."}, "notes": ["Our DFT code projects the states on free atoms' orbitals, made orthogonal by Löwdin's method, and our own script averages over energy, so counts and shares are approximate.", "A shell's centre is the mean energy of the middle 80% of its filled states, over all its element's atoms, and its marks are the means around their 10% and 90% points. Its count includes its share of the bonds, so a formally empty shell has one too.", "Energies are from the Fermi level, and states are counted down to −12 eV, or −17 for Zr 4d, Ga 4s and Ga 4p. A shell may have gaps between its marks, so its centre is a mean and needn't be a level. Weight in a distant band can pull a mark far out, and the centre too.", "Densities of states are of both spins, and are converged to about 5%, except beside narrow peaks and in dips. Those at the Fermi level are averaged over about 0.1 eV, so beside a steep edge they take in its tail.", "The rest of the states lies in shells that aren't named, such as most elements' outer s, or in no orbital, as between the atoms. Most metals' empty p shells aren't projected on, so their neighbours' counts and shares take in part of that weight."], "structure": {"cell": {"a": 6.583, "c": 3.895}, "sites": [["Zr", "4g", 0.1706, 0.6706, 0], ["Cu", "4h", 0.3697, 0.8697, 0.5], ["Ga", "2b", 0, 0, 0.5]], "relaxed_in": "r²SCAN", "starting_structure": "a calculated one from the Alexandria database"}, "values": {"filled_shells": {"Zr 4d": {"electrons_per_atom": 3.1, "centre_eV": -1.9, "lower_mark_eV": -4.9, "upper_mark_eV": -0.2}, "Cu 3d": {"electrons_per_atom": 9.6, "centre_eV": -3.59, "lower_mark_eV": -4.2, "upper_mark_eV": -2.6}, "Ga 4s": {"electrons_per_atom": 1.2, "centre_eV": -6.75, "lower_mark_eV": -8.1, "upper_mark_eV": -2.6}, "Ga 4p": {"electrons_per_atom": 2.8, "centre_eV": -2.51, "lower_mark_eV": -5.2, "upper_mark_eV": -0.5}}, "states_at_the_fermi_level_per_eV_per_atom": 0.64, "mean_states_per_eV_per_atom_in_ranges_from_the_fermi_level": {"−1.5 to 0 eV": 0.77, "−0.3 to 0 eV": 0.85, "0 to 0.3 eV": 0.55, "0 to 1.5 eV": 0.58}, "shares_at_the_fermi_level_percent": {"Zr 4d": 63, "Ga 4p": 10, "Cu 3d": 10, "Ga 4s": 1, "the rest": 16}, "states_at_the_fermi_level_per_eV_per_atom_of_its_element": {"Zr 4d": 1.0, "Cu 3d": 0.16, "Ga 4s": 0.017, "Ga 4p": 0.33}}, "ground_state": {"method": "r²SCAN", "program": "our DFT code", "energy_above_hull_meV_per_atom": 63, "magnetic_order": "none"}, "notes_on_the_results": {"notes": ["Within 1.5 eV of the Fermi level the density of states, per eV and atom and averaged over about 0.1 eV, is highest (1.02) at −0.35 eV. It stays above half of that from −1.23 to +0.23 eV. Within 1.5 eV of the Fermi level it is lowest (0.33) at +0.35 eV."]}, "run_times": {"this_property": ["Our DFT code, r²SCAN single point with density of states (10 atoms, 324 k-points, 1,700-point k-mesh for the density of states): 17 s on 16 vCPUs (AMD EPYC)."]}}